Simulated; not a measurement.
{"formula": "Ru5PtGa6", "space_group": "Immm", "property": "optical response and colour of a metal", "method": {"name": "r²SCAN", "program": "dft", "known_error": "In our tests on 21 metals, its reflectance near 633 nm missed the measured one by 4 percentage points in the median, but by 19 to 28 in copper, TiN and AuAl₂, and in an earlier test by 38 in VN."}, "notes": ["The spectrum is that of independent particles, without local fields or spin–orbit coupling. The free electrons' damping isn't calculated, but taken as 0.1 eV. The transitions between bands are smeared by 0.1 eV, and their lifetimes, which would smooth peaks and dips, are left out.", "A reflectance is a flat surface's at normal incidence, and the colour is that of its mirror reflection in daylight. They and ε are means over polarisations. The film is free-standing and has that mean ε, and the sunlight is AM1.5G. The sphere is far smaller than the wavelength, and a value for a range is a mean over photon energy. The dip is the lowest clear local minimum from 390 to 750 nm, and its place is only rough.", "The lowest plasmon is taken as the first energy at which ε₁ rises through zero with an ε₂ under 2, or under 5 if that zero is sharp. The strongest peak of energy loss can lie far higher. Over 8 eV ε₁ often grazes zero, so the plasmon can be many eV wide, and another zero could have counted. Its energy hasn't been tested against measurement."], "values": {"unscreened_plasma_energy_of_free_electrons_eV": 5.38, "least_unscreened_plasma_energy_over_polarisations_eV": 4.98, "polarisation_of_plasmon_and_onset": "along a", "lowest_plasmon_eV": 19.75, "interband_onset_eV": null, "reflectance_percent": {"450 nm": 43, "550 nm": 41, "633 nm": 34, "650 nm": 33}, "permittivity_at_633_nm": {"ε1": 5.1, "ε2": 8.8}, "dip_in_reflectance": {"wavelength_nm": 670, "reflectance_percent": 33}, "interband_ε2": {"0.5 eV": 58, "0.75 eV": 20, "1 eV": 11, "1.25 eV": 7.6, "1.5 eV": 6.3, "2 eV": 9.0, "3 eV": 12, "5 eV": 6.4}, "colour_CIELAB": {"L*": 70, "a*": -6, "b*": -3, "C*": 7}, "sunlight_absorbed_by_an_opaque_piece_percent": 43, "daylight_through_a_10_nm_film_percent": 34, "width_of_hyperbolic_range_eV": 0.0, "absorption_of_a_small_sphere_in_water_um2_per_um3": {"400 to 700 nm": 15, "700 to 1350 nm": 11}, "mean_interband_ε2_from_800_to_2500_nm": 16}, "structure": {"cell": {"a": 4.252, "b": 6.019, "c": 12.764}, "sites": [["Ru", "2a", 0, 0, 0], ["Ru", "4i", 0, 0, 0.341], ["Ru", "4j", 0.5, 0, 0.1693], ["Pt", "2d", 0.5, 0, 0.5], ["Ga", "4h", 0, 0.2625, 0.5], ["Ga", "8l", 0, 0.2436, 0.1705]], "relaxed_in": "r²SCAN", "starting_structure": "a calculated one from the Alexandria database"}, "ground_state": {"method": "r²SCAN", "program": "dft", "energy_above_hull_meV_per_atom": 0, "magnetic_order": "none"}, "notes_on_the_results": {"notes": ["The free electrons' plasma energy is 5.38 eV (5.8 along a, 5.3 along b and 5.0 along c). The plasmon is given for light polarised along a, where the crystal conducts best. That polarisation's ε₁ first rises through zero at 1.71 eV, but with an ε₂ of 6.5 that is too damped to count as a plasmon. The lowest zero that is sharp, or has little loss, is the plasmon at 19.75 eV.", "Up to 8 eV, the mean ε₂ of the transitions between bands has local peaks of 14 at 2.5 eV and 12 at 7.4 eV. For light polarised along a, the ε₂ of the transitions between bands is already over 1 at 0.3 eV, the lowest energy that is looked at, so no onset is given. A clear window, in which it stays under 1 just above the plasmon, is looked for only where the plasmon lies under 5 eV.", "At 633 nm, depending on the polarisation, it reflects 32% along a, 35% along b and 34% along c, a contrast of 3 points.", "Between 0.5 and 5 eV, a small sphere of it in water absorbs with its most prominent peak at 4.87 eV, where its cross-section for each volume is 55 μm² per μm³ and ε is 0.56 + 6.6i for the polarisation that absorbs most. The sphere's plasmon needs ε₁ near −3.5 and a small ε₂.", "From 4.52 eV to 4.74 eV, ε₁ is negative for one polarisation and positive for another. But to count as hyperbolic it has to be larger in size than ε₂ in both, and no such range is 0.05 eV wide. Within that stretch it comes nearest at 4.64 eV, where ε is −0.14 + 8.2i along a, 0.22 + 8.7i along b and 0.08 + 8.1i along c."]}, "run_times": {"this_property": ["r²SCAN single point with independent-particle optics (12 atoms, 432 k-points, 172 bands, k·p interpolation between the k-points): 3.8 min on 4 vCPUs (AMD EPYC)."]}}